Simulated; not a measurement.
{"formula": "Ca3SeS2", "space_group": "P-3m1", "property": "point defect", "of": {"defect": "S on Se's site"}, "method": {"name": "DD-RSH-CAM supercell at one k-point, with the atoms held where r²SCAN left them after a search in PBEsol, and corrected for its size", "program": "VASP 6.6.1, with our DFT code for the band gap and the permittivities, and pydefect 0.10.1 for the correction"}, "notes": ["Charges from +2 to −2 were calculated, in a supercell of 54 atoms whose images lie 12.2 Å apart. There, at one mean-value k-point, away from Γ, VASP relaxed 16 defect structures with PBEsol, and then, with r²SCAN, the best at each charge that the defect held. A relaxation stops, often at its first step in the second functional, once it is predicted to gain under 4 meV more in the first or 8 meV in the second, and that gain is counted. One that runs out of steps may have up to 50 meV left. The size correction (after Kumagai and Oba) uses a static permittivity of 10.9 to 11.0 by axis.", "An electron that might trap itself beside it wasn't sought. Only the nearest neighbours are listed, so longer bonds may be left out.", "The remaining notes are on the crystal's structure and ground state.", "The gap in r²SCAN is typically 20 to 30% too narrow, by our tests."], "values": {"host_band_gap_eV": 3.84, "stable_charges": [0], "transition_levels": []}, "structure": {"cell": {"a": 4.083, "c": 10.008}, "sites": [["Ca", "1a", 0, 0, 0], ["Ca", "2d", "1/3", "2/3", 0.3255], ["Se", "1b", 0, 0, 0.5], ["S", "2d", "1/3", "2/3", 0.8372]], "relaxed_in": "r²SCAN", "starting_structure": "a calculated one from the Open Quantum Materials Database"}, "ground_state": {"method": "r²SCAN", "program": "our DFT code", "energy_above_hull_meV_per_atom": 7, "magnetic_order": "none"}, "notes_on_the_results": {"notes": ["VASP then ran DD-RSH-CAM on two of the defect's structures and on the perfect cell, with the atoms held. Those are the states that were stable in r²SCAN or might become so, and the hybrid hasn't tested any other charge. The valence-band top is the perfect cell's highest level, moved by r²SCAN's step from its k-point to the true top, and the gap of 3.8 eV is DD-RSH-CAM's by our DFT code. DD-RSH-CAM's share of exact exchange falls from 100% at short range to 21% at long range, which is the inverse of the crystal's electronic permittivity, and is half way between at 0.4 Å.", "The defect is neutral at every Fermi level, with no level found in the gap. No positive state was found to be stable in the gap (though the crossing (+2/0) lies only 0.28 eV inside the valence band). No negative state was found to be stable in the gap.", "Counting from the valence-band top, the study from r²SCAN's energies, in HSE06's gap of 3.1 eV, has no level in the gap.", "At a charge of 0, it has 6 Ca at 2.88 Å, where Se had 6 Ca at 2.93 Å."], "on_the_method": {"known_error": "This sort of defect wasn't checked systematically, but donors' levels deeper than 0.1 eV were 0.4 eV from measured ones on average, and anion vacancies' 0.2 eV."}}, "run_times": {"this_property": ["Our DFT code, r²SCAN DFPT permittivity and Born charges with their ground state (6 atoms, 72 k-points, further k-points of its own for the field's response): 34 s on 4 vCPUs (AMD EPYC).", "Our DFT code, RPA@r²SCAN dielectric matrix at one q-point with its ground state (6 atoms, 4 k-points, 1,297 empty bands, 150 eV screening cutoff): 10 s on 16 vCPUs (AMD EPYC).", "Our DFT code, DD-RSH-CAM single point (6 atoms, 72 k-points): 19 s on 16 vCPUs (AMD EPYC).", "Our DFT code, r²SCAN single point (6 atoms, 72 k-points): 5 s on 4 vCPUs (Intel Xeon).", "Our DFT code, HSE06 single point (6 atoms, 72 k-points): 17 s on 16 vCPUs (AMD EPYC).", "Our DFT code, r²SCAN single point with band energies (6 atoms, 144 k-points, bands at 4 k-points): 5 s on 4 vCPUs (Intel Xeon).", "Our DFT code, r²SCAN DFPT Γ-point phonons, permittivity and Born charges with their ground state (6 atoms, 72 k-points, further k-points of its own for the field's response): 41 s on 4 vCPUs (Intel Xeon).", "pydefect, finite-size charge corrections, 18 runs: 2 to 3 s each on 4 vCPUs, summing to 41 s.", "Its runs, timed or not, include those on the perfect crystal, and the semilocal search for the defect's structures."]}}